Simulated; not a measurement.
{"fragment": "Al", "formula": "Al", "face": "Ni₂Al₃(10-11)", "about": "Part of a network of reactions for the thermal atomic layer deposition of Ni2Al3 on itself. The slab was cut from the crystal at rev-vdW-DF2's lattice (a = 4.023, c = 4.895 Å), and is 8.5 Å thick, with its lowest 56% of atoms held and Al outermost. In rev-vdW-DF2 it had the lowest surface energy of 27 endings of 9 low-index faces that aren't polar, each in its smallest cell, at chemical potentials midway between those of the film's equilibria with its two neighbouring solids. In rev-vdW-DF2's tests of this slab with Cl, CO and an adatom, a finer k-mesh than the energies' moved an energy of adsorption by up to 0.01 eV (0.9%), a wider cell (where the site was the same) by 0.01 eV (0.9%), and more held layers by 0.04 eV (2.9%), where the percentages are of those energies' mean size.", "method": "Plane-wave PAW DFT. rev-vdW-DF2 made the structures and vibrations, from starts that learned potentials proposed, and r²SCAN+rVV10, optB88-vdW and RPBE are single points on those structures. optB88-vdW is close kin to rev-vdW-DF2, so their agreement shows little, and RPBE has no dispersion, so it binds large fragments too weakly. A star marks what is adsorbed. Each fragment is alone in its cell on a clean face, where a film that grows is crowded and rough. Energies are electronic, with no zero-point energy unless they say so. The slab is Al60Ni30, with its lowest 50 atoms held, in a cell of 1.21 nm² by 22.5 Å, with a dipole correction. Its k-mesh is 2×2 shifted for structures and 3×3 for energies, which are extrapolated from a Gaussian smearing of 0.2 eV. Each energy had a search for lower electronic states. rev-vdW-DF2's also tested for a magnet, and the other methods have spin only where it found one. Free molecules and solids were relaxed in rev-vdW-DF2 too, in cells and meshes of their own, and each method has one cutoff for them and the slab. Atoms count as bonded within 1.22 times the sum of their covalent radii plus 0.1 Å, and hollows of different stacking aren't told apart. Wavenumbers are with the slab held still, so by the reduced mass the stretch of a bond to one of its atoms is too low, by up to about half where that atom is much the lighter.", "search": "The learned potential PET-MAD relaxed 32 starts, which were made by docking it at random sites. Another learned potential relaxed 48 more starts. DFT relaxed 3 of the proposed structures.", "known_errors": ["Against 9 binding energies of H, O and small molecules on Ru, Rh and Ir, derived from measurements, the mean absolute error was 0.33 eV (29% of the mean size) in rev-vdW-DF2, 0.49 (43%) in r²SCAN+rVV10, 0.33 (29%) in optB88-vdW and 0.29 (25%) in RPBE. In rev-vdW-DF2, all of them were too strong. RPBE's error is mostly that of NH₃ and two alkanes, which it binds too weakly or not at all. In rev-vdW-DF2, 7 differences between them of over 0.2 eV (0.61 on average) were 25% off, and 100% had the right sign. So rev-vdW-DF2 missed our pass mark (0.2 eV and 25%, with differences under 50% off and 85% right in sign). Trends between faces are barely tested. No measured case had a halogen, a precursor or a large ligand, or was on Mo or a compound.", "A random 75 early fragments were searched again, about three times as hard and from another seed. In rev-vdW-DF2 that found a state over 0.1 eV lower (3% of a mean formation energy) in 6 of them, by at most 0.8 eV. The larger ones among them had had about 50 to 65 starts on PET-MAD, where later ones have 112."], "formation_energy_eV": {"reaction": "Al(solid) → Al*", "rev-vdW-DF2": -0.08, "r²SCAN+rVV10": 0.0, "optB88-vdW": -0.17, "RPBE": -0.1, "range": "0.17 eV, of values near zero (0.17 eV without RPBE)", "signs": "too near zero to tell"}, "in_rev-vdW-DF2": {"bonded": "Al to 4 Al", "bonds_to_the_slab_Å": {"Al1–Al(s)": [2.63, 2.63, 2.65, 2.67]}, "bader_charge_e": -0.04, "work_function_eV": {"clean": 3.87, "with_it": 4.04}, "largest_move_of_a_slab_atom_Å": 0.31, "wavenumbers_cm-1": "192 205 230", "poses_and_their_eV_above_it_on_the_structures_mesh": [["Al to 4 Al", 0.0], ["Al to 4 Al", 0.05], ["Al to 4 Al", 0.13]], "structure_Å": "Al1 0.00 0.00 1.83; Al(s) 1.01 1.69 0.03; Al(s) -1.05 -1.76 0.16; Al(s) -1.68 1.10 0.14; Al(s) 1.76 -0.96 0.14"}, "run_times": ["a search for a fragment's poses with the learned potential PET-MAD (91 atoms): 87 s on 16 vCPUs (Intel Xeon).", "relaxations with a learned potential, and not DFT (91 atoms): 4 s on one shared H100.", "rev-vdW-DF2 relaxation of a slab, 4 runs (90 to 91 atoms): 31 to 66 s each on 16 vCPUs (AMD EPYC).", "rev-vdW-DF2 single point on a slab, with a search for lower electronic states, 3 runs (90 to 91 atoms): 27 to 231 s each on 16 vCPUs (AMD EPYC, Intel Xeon).", "r²SCAN+rVV10 single point on a slab, with a search for lower electronic states, 2 runs (90 to 91 atoms): 115 to 213 s each on 16 vCPUs (AMD EPYC).", "optB88-vdW single point on a slab, with a search for lower electronic states, 2 runs (90 to 91 atoms): 37 to 38 s each on 16 vCPUs (AMD EPYC).", "RPBE single point on a slab, with a search for lower electronic states, 2 runs (90 to 91 atoms): 27 to 39 s each on 16 vCPUs (AMD EPYC).", "rev-vdW-DF2 force constants of an adsorbate by finite differences in the DFT code (91 atoms): 84 s on 16 vCPUs (Intel Xeon)."]}